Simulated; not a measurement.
{"formula": "Na6ZnO4", "space_group": "P6_3mc", "property": "refractive index and optical absorption", "method": {"name": "r²SCAN by independent particles, moved to HSE06's gap, without excitons, local fields, phonons or spin–orbit coupling", "program": "dft", "known_error": "In our tests on 54 crystals with direct gaps over 1.2 eV, it missed the refractive index measured below the gap by 3% on average, while Abbe numbers were about a quarter too high, and absorption near the edge was often only half the measured."}, "notes": ["The onsets share the error of HSE06's gap. In our tests on 31 oxides and halides of Zn, Cd, Ga, In, Ge, Sn or Sb, HSE06's gap was nearly always narrower than the measured one, by 0.55 eV on average.", "The remaining notes are on the crystal's structure and ground state.", "The gap of an oxide of Zn, Cd, In or tetravalent Sn in r²SCAN is often half the real one."], "caution": "The crystal's structure or ground state is in some doubt; see the notes after the results.", "structure": {"cell": {"a": 7.524, "c": 5.813}, "sites": [["Na", "6c", 0.1423, 0.8577, 0], ["Na", "6c", 0.4636, 0.5364, 0.3312], ["Zn", "2b", "1/3", "2/3", 0.7222], ["O", "2b", "1/3", "2/3", 0.0605], ["O", "6c", 0.1887, 0.8113, 0.6095]], "relaxed_in": "r²SCAN", "starting_structure": "a calculated one from the Materials Project"}, "values": {"refractive_index_at_long_wavelengths": 1.69, "electronic_permittivity": 2.85, "refractive_index_at_589_nm": 1.75, "refractive_index_at_589_nm_by_polarisation": {"across c": 1.75, "along c": 1.73}, "birefringence_at_long_wavelengths": 0.023, "birefringence_at_589_nm": 0.028, "abbe_number": 14, "onset_of_direct_absorption_at_1_per_μm_eV": 3.22, "onset_above_band_gap_eV": 0.05, "onset_of_direct_absorption_at_10_per_μm_eV": 3.72, "direct_absorption_at_589_nm_per_μm": 0, "efficiency_of_an_ideal_solar_cell_0.5_μm_thick_by_direct_absorption_percent": 2.7}, "ground_state": {"method": "r²SCAN", "program": "dft", "energy_above_hull_meV_per_atom": 0, "magnetic_order": "none"}, "notes_on_the_results": {"notes": ["Every transition is moved up by 0.97 eV, which makes the least direct gap 3.17 eV, as in HSE06. That is also its band gap.", "The transition across r²SCAN's least direct gap, at Γ, is allowed: its Kane energy 2|p|²/m is 1.29 eV, as a mean over polarisations (0.00 across c and 3.9 along c). Another strong transition lies only 0.09 eV higher, and isn't counted.", "Some polarisation reaches 1 per μm at 3.18 eV, and at 3.26 eV all of them do, a spread of 0.09 eV. By axis, it is first reached at 3.26 eV across c and 3.18 eV along c.", "Up to 10 eV, the mean ε₂, smoothed by 0.1 eV, has peaks of 1.5 at 6.1 eV, 1.5 at 7.0 eV and 2.3 at 8.7 eV.", "Sunlight (AM1.5G) offers 1.1 mA/cm² above the band gap of 3.17 eV, of which a film 500 nm thick on a mirror, with no reflection at its front, absorbs 1.0. With only the radiative loss of a perfect absorber with that gap, a film's efficiency would be 2.7%.", "The remaining notes are on the crystal's structure and ground state.", "Learned potentials relaxed some other structures of this formula and put them higher, and DFT didn't calculate them, so one may still be lower."]}, "run_times": {"this_property": ["HSE06 single point with band energies (22 atoms, 36 k-points, bands at 2 k-points): 26 s on 16 vCPUs (AMD EPYC).", "r²SCAN single point with independent-particle optics (22 atoms, 80 k-points, 153 bands, k·p interpolation between the k-points): 67 s on 4 vCPUs (AMD EPYC).", "r²SCAN single point with independent-particle optics (22 atoms, 80 k-points, 1 k-point for the optics, 31 empty bands): 20 s on 4 vCPUs (AMD EPYC).", "Together these used 13 vCPU-minutes."]}}